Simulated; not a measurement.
{"capacitor": "A film of polar (Pca2₁) HfO₂ (111), 6 cation planes thick, at the polar bulk's lattice, between N-ended WN(0001) electrodes", "model": "It's a periodic stack at 0 K, which starts as one domain with abrupt, coherent interfaces, though the search may move their outermost anions. One slab of the electrode joins the film's top to the next image's bottom, which shorts the capacitor. The cell's area is 44.9 Å², each plane has 4 of the film's cations, and the electrodes are strained onto it. Unless a change is named, the film starts stoichiometric, with each face ending in a whole plane of O, one for each outermost cation. Its polar axis is at about 55° to its normal. Polarisation is counted from the cubic fluorite's, with every O kept between its two planes of cations.", "method": "Plane-wave PAW DFT in VASP 6.6.1 at 520 eV, with 4 irreducible k-points, Gaussian smearing of 0.15 eV and no spin. For each face the learned potential PET-MAD proposed structures, from a basin-hopping search of the registry and the outermost atoms' places, at one orientation of the electrode. Where it found several low ones, they were ranked by three DFT steps each, in a film of 4 cation planes whose middle was held as in the bulk. The whole stack's atoms and its third cell vector were then relaxed in r²SCAN+rVV10, with PET-MAD proposing the steps. Every other method is a single point on that structure. A barrier is the distance from the Fermi level to the film's band edge, extrapolated to its outermost cations along the straight line of the electrostatic potential at its middle's atoms, whose slope is the field. In a polar (001) fluorite that line is fitted with a tail from each face, which falls to 31% a plane, so its field is the one that the middle would have without the faces' distortions. r²SCAN+rVV10's edges are those of a crystal that repeats the film's middle, on a Γ-centred mesh and without spin–orbit coupling. Each other method's edges are those, moved by its difference from r²SCAN+rVV10 in the bulk. r²SCAN+rVV10, PBEsol, LDA and RPBE, whose gaps are too small, are each self-consistent in the whole stack, as is TASK, whose gap is wider. The values with HSE06's edges keep r²SCAN+rVV10's potential and Fermi level in the stack. The polarisation is the Berry phase of the crystal that repeats the middle, and the displacement field adds the electrons' response to the film's field, by PBEsol's optical permittivity. A layer's offset is null where it lacks a fifth or more of the bulk's anions. A contact is a pair within 1.2 times the sum of its covalent radii, and isn't a bond where anions lie between two metals.", "known_errors": "These ideal interfaces miss our marks against measured ones, which are rough, oxidised and full of defects. Our 52 barriers with HSE06's edges are a mean of 0.6 eV (28%) off, counting three that we couldn't calculate as wholly wrong, and their changes between electrodes 0.47 eV (94%), with 71% of signs right. In GaN the Fermi level always came out too near the valence band, by up to 1.2 eV. In our own tests, HSE06 in the whole stack differed from its edges alone by a mean of 0.15 eV, and by up to 0.7 (25%). An electrode twice as thick moved two stacks' barriers by up to 0.07 eV (3%), and Quantum ESPRESSO matched VASP's PBEsol barriers to a mean of 0.01 eV (under 1%). The barriers' changes on switching also miss our mark. Eight are a mean of 0.7 eV (130%) from measured ones, which is worse than guessing no change. SrRuO₃'s screening length on BaTiO₃ is 2.1 and 3.4 times two measured ones. An electrode twice as thick moved two stacks' changes by 0.05 eV (14 and 10%). Faces of nearly the same energy can have very different barriers, and the search can miss a lower one. Between HfO₂, Hf₀.₅Zr₀.₅O₂ and ZrO₂ on one electrode, beyond the usual shift between those films, 30% of the barriers differed by over 0.25 eV (14% of their mean), and the worst by 2.5 eV, which can reverse the change on switching. So such a difference may come from the face that was found, and not from the film or electrode.", "doubts": ["The electrode is strained by up to 5.0%."], "the_film's_bulk": {"lattice": "stress-free", "atoms_in_its_cell": 12, "that_cell's_r²SCAN+rVV10_edges_A": [5.221, 5.012, 5.035], "angles_deg": [90.0, 90.0, 90.0], "gaps_eV": {"r²SCAN+rVV10": 4.95, "PBEsol": 4.36, "LDA": 4.28, "RPBE": 4.54, "TASK": 5.82, "HSE06": 6.12}, "the_polar_phase's_r²SCAN+rVV10_polarisation_across_the_film_uC_per_cm2": 32.0, "its_PBEsol_optical_permittivity": 5.09}, "the_electrodes": {"crystal": "NiAs-type WN", "face": "N-ended WN(0001)", "r²SCAN+rVV10_bulk_a_b_c_A": [2.826, 2.826, 5.783], "principal_strains_to_fit_the_film_percent": [-2.5, -5.0], "atomic_planes": 7, "atoms_in_its_first_plane": {"N": 7}}, "on_switching": {"about": "The downward state is the upward one inverted. Each polarity has its own lowest interfaces, so these include any change in their bonding or registry, which a real electrode may not follow. The effective screening length is ε₀ times the barrier's change over the displacement field's, and is negative where that bonding outweighs the imperfect screening.", "either_electrode": {"electron_barrier_with_the_polarisation_pointing_away_less_towards_it_eV": {"the_methods_agree_in_sign": "yes", "PBEsol_on_a_finer_k-mesh": -0.83}}}, "polarised_upwards": {"outcome": "It stays polar, with 122% of the bulk's polarisation across its middle.", "between_the_outermost_cation_planes_A": 14.65, "barriers_at_the_bottom_and_top_eV": {"HSE06's edges on r²SCAN+rVV10's line-up": {"for_electrons": [2.5, 3.36], "for_holes": [3.61, 2.75]}, "r²SCAN+rVV10": {"for_electrons": [2.08, 2.94], "for_holes": [2.87, 2.0]}, "PBEsol": {"for_electrons": [1.75, 2.56], "for_holes": [2.61, 1.79]}, "LDA": {"for_electrons": [1.68, 2.5], "for_holes": [2.6, 1.78]}, "RPBE": {"for_electrons": [1.89, 2.71], "for_holes": [2.64, 1.83]}, "TASK": {"for_electrons": [2.69, 3.57], "for_holes": [3.13, 2.24]}, "PBEsol_on_a_finer_k-mesh": {"for_electrons": [1.76, 2.58], "for_holes": [2.6, 1.78]}}, "r²SCAN+rVV10_in_the_middle": {"upward_polarisation_of_its_structure_at_no_field_uC_per_cm2": 39.1, "upward_displacement_field_uC_per_cm2": 41.7, "strain_across_the_film_percent": -0.1}, "r²SCAN+rVV10_cation_planes_from_the_bottom": {"height_A": [0.0, 2.93, 5.86, 8.8, 11.74, 14.65], "cations'_offset_above_their_layer's_anions_A": [0.18, 0.19, 0.19, 0.2, 0.2, 0.28], "that_offset_in_the_bulk_A": [0.17, 0.17, 0.17, 0.17, 0.17, 0.17], "states_at_the_Fermi_level_per_eV_and_cation": [0.0037, 0.00022, 1.4e-05, 8e-05, 0.0015, 0.032], "cations'_mean_Bader_charge_e": [2.64, 2.66, 2.66, 2.66, 2.66, 2.62]}, "r²SCAN+rVV10_interfaces": {"bottom": {"outermost_cations_to_the_electrode's_first_plane_A": 3.57, "that_plane's_buckling_A": 0.11, "outermost_non-metals'_heights_beyond_those_cations_A": {"O": [0.65, 0.66, 1.05, 1.16]}, "contacts_from_the_film_to_the_electrode": [{"pair": "O–W", "per_nm2": 4.5, "shortest_and_mean_A": [2.0, 2.02]}, {"pair": "Hf–W", "per_nm2": 6.7, "shortest_and_mean_A": [3.08, 3.58]}], "Bader_charge_of_the_electrode's_nearer_half_e_per_nm2": 0.96, "outermost_non-metals'_mean_Bader_charges_e": {"O": -1.27}, "search": "PET-MAD relaxed 192 structures, and DFT tried 4. In J/m² over the chosen one they had 0.03, 0.00, 0.22, 0.25 in r²SCAN+rVV10, roughly, and -0.06, 0.00, 0.00, 0.05 on PET-MAD."}, "top": {"outermost_cations_to_the_electrode's_first_plane_A": 2.11, "that_plane's_buckling_A": 0.28, "outermost_non-metals'_heights_beyond_those_cations_A": {"O": [-0.39, 0.12, 0.82, 0.88]}, "contacts_from_the_film_to_the_electrode": [{"pair": "O–N", "per_nm2": 4.5, "shortest_and_mean_A": [1.38, 1.39]}, {"pair": "Hf–N", "per_nm2": 15.6, "shortest_and_mean_A": [2.21, 2.46]}, {"pair": "Hf–W", "per_nm2": 22.3, "shortest_and_mean_A": [3.48, 3.77]}], "Bader_charge_of_the_electrode's_nearer_half_e_per_nm2": -3.88, "outermost_non-metals'_mean_Bader_charges_e": {"O": -1.07}, "search": "PET-MAD relaxed 192 structures, and DFT tried 4. In J/m² over the chosen one they had 0.12, 0.13, 0.00, 0.07 in r²SCAN+rVV10, roughly, and -0.04, -0.00, 0.00, 0.18 on PET-MAD."}}, "r²SCAN+rVV10_structure": {"formula": "O48Hf24N28W21", "cell_A": [[-3.471, 6.199, 0.0], [-7.237, 0.0, 0.0], [-1.932, -2.682, 28.811]], "only_these_atoms_are_printed": "those from 0.7 Å inside the outermost cations' planes to 3.7 Å outside", "atoms_x_y_z_A": "N -6.68 4.08 -3.62; N -2.59 0.60 -3.59; N -8.67 5.88 -3.59; N -7.19 1.54 -3.58; N -4.67 2.40 -3.55; N -4.08 5.08 -3.55; N -2.10 3.27 -3.52; W -7.83 3.01 -2.61; O -7.83 4.39 -1.16; O -1.04 1.76 -1.05; O -3.36 4.23 -0.66; O -5.54 1.23 -0.65; O -5.52 5.34 -0.28; Hf -0.06 0.05 -0.24; Hf -7.35 6.19 -0.04; Hf -5.09 3.24 0.04; Hf -8.96 3.29 0.23; O -3.37 1.96 0.50; O -5.00 5.44 14.02; O -8.56 3.57 14.26; Hf -3.12 4.35 14.58; Hf -6.72 4.37 14.59; Hf -4.90 1.36 14.67; Hf -0.90 1.32 14.76; O -6.50 0.12 14.77; O -2.90 1.70 15.47; O -4.90 3.44 15.54; N -6.93 5.29 16.64; N -7.52 2.63 16.65; N -9.61 4.41 16.70; N -0.91 0.06 16.77; N -5.41 0.98 16.79; N -2.88 1.77 16.85; N -4.91 3.55 16.92; W -8.50 5.57 17.98; W -6.55 3.83 18.04; W -7.03 1.16 18.06; W -1.80 2.96 18.07; W -3.83 4.78 18.09; W -2.46 0.24 18.12; W -4.38 2.04 18.18"}}, "notes_on_the_results": {"doubts": ["In this stack, the bottom electrode's plane 2, counted from the film, rearranged, with atoms 0.8 Å (rms) from its crystal's sites."]}, "run_times": ["r²SCAN+rVV10 relaxation of the film's bulk crystal in VASP (12 atoms): 676 s on 32 vCPUs (AMD EPYC).", "r²SCAN+rVV10, PBEsol, LDA, RPBE, TASK band edges of the film's bulk crystal in VASP (12 atoms): 71 s on 32 vCPUs (AMD EPYC).", "HSE06 band edges of the film's bulk crystal in VASP (12 atoms): 1,942 s on 32 vCPUs (AMD EPYC).", "r²SCAN+rVV10 Berry phases and PBEsol optical permittivity of the film's bulk crystal in VASP (12 atoms): 841 s on 32 vCPUs (AMD EPYC).", "r²SCAN+rVV10 relaxation of an electrode's bulk crystal in VASP (4 atoms): 289 s on 16 vCPUs (Intel Xeon).", "search for an interface's structure with the learned potential PET-MAD, 2 runs (85 atoms): 467 to 541 s each on 32 vCPUs (AMD EPYC).", "first relaxation of a capacitor with the learned potential PET-MAD, 8 runs (97 to 121 atoms): 16 to 38 s each on 8 vCPUs (AMD EPYC).", "r²SCAN+rVV10 relaxation of a capacitor in VASP, with steps from PET-MAD, 9 runs (97 to 121 atoms): 1,581 to 5,668 s each on 32 vCPUs (AMD EPYC, Intel Xeon).", "r²SCAN+rVV10 single point of a capacitor in VASP, with Bader charges by critic2 (121 atoms): 1,043 s on 32 vCPUs (AMD EPYC).", "PBEsol, LDA, RPBE single points of a capacitor in VASP (121 atoms): 831 s on 32 vCPUs (AMD EPYC).", "PBEsol single point of a capacitor in VASP (121 atoms): 858 s on 32 vCPUs (AMD EPYC).", "r²SCAN+rVV10 single point of a capacitor with spin in VASP (121 atoms): 1,974 s on 32 vCPUs (AMD EPYC).", "TASK single point of a capacitor in VASP (121 atoms): 1,334 s on 32 vCPUs (AMD EPYC).", "r²SCAN+rVV10 band edges and Berry phase of a crystal that repeats the film's middle in VASP (12 atoms): 68 s on 32 vCPUs (AMD EPYC)."]}